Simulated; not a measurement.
{"formula": "Li2PuBr6", "space_group": "P-31m", "property": "effective masses", "method": {"name": "r²SCAN+rVV10 without spin–orbit coupling or phonons, as the bare bands' conductivity masses, averaged over each edge's carriers at 300 K", "program": "The DFT code and BoltzTraP2 26.3.1", "known_error": "We have no test on magnets or on bands as narrow as its electrons', whose masses depend strongly on the functional, and whose real carriers often hop as small polarons."}, "notes": ["A carrier's mass is the harmonic mean over directions.", "The distance to the next band is the least at one k-point, among the states within 0.1 eV of the edge.", "The masses are averaged over magnetic domains.", "A density-of-states mass is that of one band with both spins which would hold as many carriers.", "The moments are held in their order, which a real crystal may have lost at 300 K. Another order, even of nearly the same energy, can halve or double a heavy mass.", "Values are capped at 50 mₑ. A heavier mass is only rough, and the interpolation's noise can make it far too light.", "In reality an actinide's 5f bands are much changed by spin–orbit coupling and by correlation, which are left out, so the figures for any edge that is made of them are only a rough guide.", "Coordinates of k are in the reciprocal axes of the conventional cell.", "The remaining notes are on the crystal's structure and ground state.", "A partly filled 5f shell has several states in r²SCAN, and a calculation can end in one that is up to 0.1 eV per atom above the lowest, with another gap and another ranking of the magnetic orders.", "r²SCAN puts the filled 5f levels of plutonium too high and the empty ones too low, so the real gap may be much wider than r²SCAN's, as it was by 1.5 to 2 eV in our tests of three dioxides.", "With spin–orbit coupling a gap in r²SCAN+rVV10 is usually too narrow, so it needn't be nearer the real one than the gap without.", "r²SCAN+rVV10 can choose the wrong magnetic order, or give one to a crystal that really has none."], "caution": "Some of these results are doubtful; see the notes after them.", "structure": {"cell": {"a": 6.819, "c": 6.265}, "sites": [["Li", "2c", "1/3", "2/3", 0], ["Pu", "1a", 0, 0, 0], ["Br", "6k", 0.3361, 0, 0.2451]], "relaxed_in": "r²SCAN+rVV10", "starting_structure": "a guess, made by putting other elements into another crystal's structure, and relaxing or resizing it with learned potentials"}, "values": {"electron_mass_mₑ": 20, "electron_masses_by_direction_mₑ": {"in the ab plane": 15, "along c": "over 50"}, "electron_density_of_states_mass_mₑ": 11, "effective_density_of_conduction_states_at_300_K_per_cm3": 8.8e+20, "conduction_bottom_at": "near k = (0.23, 0.22, 0.27)", "distance_to_the_next_conduction_band_of_its_spin_eV": 0.2, "distance_to_the_conduction_bottom_of_the_other_spin_eV": 1.16, "hole_mass_mₑ": 2.2, "hole_masses_by_direction_mₑ": {"in the ab plane": 1.8, "along c": 3.7}, "hole_density_of_states_mass_mₑ": 1.4, "effective_density_of_valence_states_at_300_K_per_cm3": 4e+19, "valence_top_at": "Γ", "distance_to_the_next_valence_band_of_its_spin_eV": 0.23, "distance_to_the_valence_top_of_the_other_spin_eV": 0.48}, "ground_state": {"method": "r²SCAN+rVV10", "program": "dft", "energy_above_hull_meV_per_atom": 0, "magnetic_order": "ferromagnetic", "kind_of_order_is_decided_in_this_method": false}, "notes_on_the_results": {"notes": ["Electrons, whose edge lies at a point near k = (0.23, 0.22, 0.27): 15.0 mₑ in the ab plane and 60 along c, with a harmonic mean of 20.0. Their density-of-states mass, that of one band with both spins which would hold as many carriers as all their valleys do, is 10.7 mₑ. At the edge's own wavevector, the next band of its spin lies 0.31 eV higher. Among the states within 0.1 eV of the edge, that vertical distance falls to about 0.20 eV. The other spin's edge lies about 1.16 eV higher.", "HSE06 puts the valence top at A, so the holes' masses may differ from these.", "The gap of these bands, 0.86 eV, is well under HSE06's, 2.17, so their edges may be other states than the real ones, or have other shapes.", "The remaining notes are on the crystal's structure and ground state.", "The ground state's moments on plutonium are the spins alone, without the orbital moments that spin–orbit coupling brings. The real moments on plutonium, and their order, may be quite different, or they may vanish.", "The magnetic order is undecided, since the lowest states are too close to rank with confidence.", "The gap depends on the order: in r²SCAN+rVV10 and on the same k-points, another state, with opposed spins and no net moment, has a gap that is 0.09 eV wider.", "A distortion to a lower symmetry strains the crystal by up to 1.1% and shifts atoms by up to 0.02 Å, which is averaged out in the structure that is given."]}, "run_times": {"this_property": ["r²SCAN+rVV10 single point with band energies, 6 runs (9 atoms, 144 k-points, spin-polarised): from 39 s (bands at 1 k-point) to 69 s (bands at 320 k-points) on 16 vCPUs (Intel Xeon), summing to 5.5 min.", "BoltzTraP2, band interpolation and Boltzmann transport (9 atoms, 8 bands, 328 irreducible k-points): 7 s on 4 vCPUs (AMD EPYC).", "Together these used 88 vCPU-minutes."]}}